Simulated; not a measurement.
{"series": "Guests making the same hops into vacancies of amorphous Ni₅₀Zr₅₀, in which only the guest changes", "guest": "Si", "host": "amorphous Ni₅₀Zr₅₀", "what": "One Si atom on a site of Ni or Zr, hopping into a vacancy of that site's element beside it. A real glass needn't diffuse by vacancies, which can close up, above all when it's warm.", "method": "Plane-wave PAW DFT in our DFT code, in neutral cells at the host's own lattice, with a Gaussian smearing of 0.1 eV and no vibrational terms. r²SCAN relaxed the atoms to about 0.025 eV/Å, and ran climbing-image elastic bands to 0.06, at the one k-point (¼, ¼, ¼) and without the program's default test that a top has only one unstable direction. Its energies are single points with a search for lower electronic states, on a shifted 2×2×2 mesh, with a smooth cutoff centred on 510 eV, and are extrapolated to no smearing. PBEsol and RPBE have the same structures, scaled to the host's volume in that functional, with no relaxation or search of their own, so a very low barrier can come out negative. They start from r²SCAN's state, or for a foreign guest from V to Ni afresh, with a moment on it.", "search": "The learned potential PET-MAD-S 1.6 tried 96 random vacancies, each with up to three of its nearest like atoms. 54 stayed open at both ends of a hop with a barrier, and each took its easiest such hop. r²SCAN ran 12 of them for the host's own atom, and these are among those that it confirmed. So they aren't a fair sample of all its sites, and probably favour that atom over a guest. A guest starts from that atom's band. The potential also relaxed three bowed paths for it, and r²SCAN ran the lowest that went another way, if that was about as low. Other neighbours' hops, and the vacancy's way back round the guest, weren't tried.", "definitions": "The substitution energy is that of exchanging a host atom for the guest, with both elements as reservoirs. It and the binding count from any lower state to which the host relaxed once its atom was put back (host_settled_by_eV). A vacancy's formation energy is against its own element too. The binding is positive where the guest makes the vacancy cheaper to form. The barrier is the path's top over its start. The activation over the host's own atom is the guest's barrier, less that atom's on the same hop and less the binding. An element's reference is its crystal, relaxed in each functional: diamond-type Si; face-centred cubic Ni (μB an atom: 0.7 in r²SCAN, 0.6 in PBEsol, 0.7 in RPBE); hexagonal close-packed Zr. A rate is (kT/h) exp(−barrier/kT), with that prefactor assumed, for a guest that is already at the start. It ignores the hop back, and so is no rate of diffusion. Neighbours lie within 0.45 Å of the sum of the two covalent radii. Charges and volumes are Bader's, and are null where the program warned of unstable basins at or beside the guest, and for Be, whose charges proved erratic. Moments are Hirshfeld's, and in a host that is otherwise no magnet a small one on the cell alone may be an artefact. atoms_near lists those within 3.6 Å of the guest, by their x, y and z from it in Å. band is at the one k-point, and gives each image's distance of the guest from its start in Å, and its energy in eV. Of the other bands, an unfinished one was usually stopped as too high, so its top is no saddle, and one to no well ends under 0.05 eV below its top. band's_warnings are the program's own codes. estimated_change_at_a_relaxed_volume_eV comes from the pressures and the bulk modulus, and isn't included in any value.", "lab_check": "This missed its check. In 14 cases in glasses of metals alone, changes between guests in the main method's mean activation over the host's own atom were set against those in measured activation energies of diffusion (Hahn et al., 1987; Dörner and Mehrer, 1991; Sharma et al., 1994; Faupel et al., 2003). They were off by a mean of 0.28 eV, or 99% of their measured size, and 3 of the 6 over 0.3 eV had the right sign. No barrier, binding, substitution energy or vacancy's energy was checked by itself.", "known_errors": "Sites differ, and one guest's barriers in one host scatter by a median 60% of their mean. A missed path leaves a barrier too high. Twice as many bowed paths from another seed moved 48 barriers by a mean of 0.000 eV (0.0% of their mean size). Going from the one k-point to the mesh moved 1309 barriers of voids and vacancies by a mean of 0.05 eV (5% of their mean size), and a 3×3×3 mesh then moved 16 voids' barriers by a mean of 0.02 eV (1% of their mean size). VASP's r²SCAN, on the same structures, differed from 23 barriers by a mean of 0.005 eV (0.5% of their mean size). The test of a top's order left 13 voids' barriers unchanged, 12 of them in metallic glasses. Three more, in trial cells of nitrides, gave no comparison, as the repeat found a lower start. No larger cell was tried.", "the_host": {"cells": "3 periodic cells with no surface, chosen from four or five for a low energy and no strong Bragg peak, though so small a cell can be partly ordered or demixed. Learned potentials quenched them from the melt (NEP89, under 1 GPa, at about 1, 20 and 30 K/ps). The learned PET-MAD-S 1.6 annealed each briefly and kept whichever of 380 or more local disturbances, swaps of unlike atoms among them, lowered it, and r²SCAN relaxed it to about zero stress. Such a glass can still settle further, and a deposited film can be more porous, less pure or crystalline.", "atoms_in_a_cell": {"Ni": 50, "Zr": 50}, "in_r²SCAN_without_spin": {"density_g_cm3": 7.52, "one_cell's_rough_bulk_modulus_GPa": 140, "states_at_the_Fermi_level_per_eV_and_atom": 0.84, "mean_Bader_charges_e": {"Ni": -1.28, "Zr": 1.28}}}, "over_the_hops": {"on_Ni_sites": {"substitution_energy_eV": {"count": 2, "mean": {"r²SCAN": -0.73, "PBEsol": -0.75, "RPBE": -0.63}, "r²SCAN's_range": [-0.84, -0.62], "r²SCAN's_standard_error": 0.11, "methods'_agreement_beyond_0.05_eV": {"on_each_member's_sign": {"agree": 2, "disagree": 0}, "on_each_pair's_order": {"agree": 1, "disagree": 0}}}, "binding_to_the_vacancy_eV": {"count": 2, "mean": {"r²SCAN": 0.07, "PBEsol": 0.07, "RPBE": 0.05}, "r²SCAN's_range": [-0.09, 0.24], "r²SCAN's_standard_error": 0.16, "methods'_agreement_beyond_0.05_eV": {"on_each_member's_sign": {"agree": 2, "disagree": 0}, "on_each_pair's_order": {"agree": 1, "disagree": 0}}}, "barrier_eV": {"count": 2, "mean": {"r²SCAN": 0.71, "PBEsol": 0.74, "RPBE": 0.7}, "r²SCAN's_range": [0.31, 1.1], "r²SCAN's_standard_error": 0.39, "methods'_agreement_beyond_0.05_eV": {"on_each_member's_sign": {"agree": 2, "disagree": 0}, "on_each_pair's_order": {"agree": 1, "disagree": 0}}}, "activation_over_the_host's_own_atom_eV": {"count": 2, "mean": {"r²SCAN": 0.24, "PBEsol": 0.26, "RPBE": 0.25}, "r²SCAN's_range": [0.22, 0.26], "r²SCAN's_standard_error": 0.02, "methods'_agreement_beyond_0.05_eV": {"on_each_member's_sign": {"agree": 2, "disagree": 0}, "on_each_pair's_order": {"agree": 0, "disagree": 0, "too_close_to_tell": 1}}}}, "on_Zr_sites": {"substitution_energy_eV": {"count": 2, "mean": {"r²SCAN": -0.85, "PBEsol": -0.91, "RPBE": -0.69}, "r²SCAN's_range": [-0.94, -0.76], "r²SCAN's_standard_error": 0.09, "methods'_agreement_beyond_0.05_eV": {"on_each_member's_sign": {"agree": 2, "disagree": 0}, "on_each_pair's_order": {"agree": 1, "disagree": 0}}}, "binding_to_the_vacancy_eV": {"count": 1, "mean": {"r²SCAN": -0.12, "PBEsol": -0.02, "RPBE": -0.02}, "methods'_agreement_beyond_0.05_eV": {"on_each_member's_sign": {"agree": 0, "disagree": 0, "too_close_to_tell": 1}}}, "barrier_eV": {"count": 1, "mean": {"r²SCAN": 0.47, "PBEsol": 0.45, "RPBE": 0.4}, "methods'_agreement_beyond_0.05_eV": {"on_each_member's_sign": {"agree": 1, "disagree": 0}}}, "activation_over_the_host's_own_atom_eV": {"count": 1, "mean": {"r²SCAN": 0.44, "PBEsol": 0.32, "RPBE": 0.24}, "methods'_agreement_beyond_0.05_eV": {"on_each_member's_sign": {"agree": 1, "disagree": 0}}}}}, "hops": [{"hop": 1, "cell": 1, "between_sites_of": "Ni", "barrier_eV": {"r²SCAN": 0.31, "PBEsol": 0.32, "RPBE": 0.36}, "end_over_start_eV": {"r²SCAN": -0.3, "PBEsol": -0.34, "RPBE": -0.28}, "substitution_energy_eV": {"r²SCAN": -0.84, "PBEsol": -0.84, "RPBE": -0.71}, "binding_to_the_vacancy_eV": {"r²SCAN": -0.09, "PBEsol": -0.1, "RPBE": -0.09}, "activation_over_the_host's_own_atom_eV": {"r²SCAN": 0.22, "PBEsol": 0.18, "RPBE": 0.23}, "barrier_of_the_host's_own_atom_eV": {"r²SCAN": 0.18, "PBEsol": 0.24, "RPBE": 0.22}, "vacancy's_formation_energy_with_no_guest_eV": {"r²SCAN": 1.71, "PBEsol": 1.78, "RPBE": 1.68}, "log10_of_the_hop's_rate_per_s": {"100 °C": {"r²SCAN": 8.7, "PBEsol": 8.6, "RPBE": 8.1, "spread": 0.6}, "400 °C": {"r²SCAN": 10.8, "PBEsol": 10.7, "RPBE": 10.5, "spread": 0.3}}, "in_r²SCAN": {"with_no_vacancy": {"distance_from_the_site_Å": 0.3, "neighbours": {"Ni": {"count": 2, "shortest_Å": 2.34, "mean_Å": 2.43}, "Zr": {"count": 7, "shortest_Å": 2.69, "mean_Å": 2.82}}, "charge_e": -1.47, "volume_Å³": 21.3, "moment_μB": 0.0}, "at_the_start": {"neighbours": {"Ni": {"count": 1, "shortest_Å": 2.52, "mean_Å": 2.52}, "Zr": {"count": 7, "shortest_Å": 2.71, "mean_Å": 2.79}}, "charge_e": -1.73, "volume_Å³": 24.5, "moment_μB": 0.0, "atoms_near": "Ni -1.55 -1.62 1.13; Zr -1.86 -1.30 -1.47; Zr 2.49 -0.19 1.08; Zr 0.95 -2.52 -0.46; Zr -1.25 0.60 2.37; Zr 0.84 2.62 0.43; Zr 1.94 0.08 -2.13; Zr -0.83 1.69 -2.26; Zr 0.48 -2.16 2.63"}, "at_the_top": {"neighbours": {"Ni": {"count": 1, "shortest_Å": 2.41, "mean_Å": 2.41}, "Zr": {"count": 6, "shortest_Å": 2.69, "mean_Å": 2.83}}, "charge_e": -1.58, "volume_Å³": 25.3, "moment_μB": 0.0, "atoms_near": "Ni -0.71 -2.07 1.02; Zr -1.12 -1.73 -1.73; Zr -0.21 -0.15 2.71; Zr 0.13 1.23 -2.49; Zr 1.65 2.30 0.23; Zr -1.86 2.03 1.04; Zr 1.55 -2.54 -0.53; Zr 3.22 -0.50 0.72; Zr -3.38 -0.57 0.69"}, "moving_most_across_the_top": "the guest", "at_the_end": {"neighbours": {"Ni": {"count": 1, "shortest_Å": 2.63, "mean_Å": 2.63}, "Zr": {"count": 8, "shortest_Å": 2.66, "mean_Å": 2.81}}, "charge_e": -1.84, "volume_Å³": 23.9, "moment_μB": 0.0}, "jump_Å": 2.47, "neighbours_left_behind": 4, "other_atoms_that_moved_over_1_Å": [], "band": [[0.0, 0.0], [0.1, 0.13], [0.3, 0.17], [0.5, 0.15], [1.1, 0.26], [1.7, -0.01], [1.9, -0.19], [2.1, -0.14], [2.4, -0.26], [2.5, -0.35]], "moved_with_spin": false, "rise_in_the_cell's_pressure_from_start_to_top_GPa": 0.03, "estimated_change_at_a_relaxed_volume_eV": {"barrier": 0.0}}}, {"hop": 2, "cell": 1, "between_sites_of": "Zr", "barrier_eV": {"r²SCAN": 0.47, "PBEsol": 0.45, "RPBE": 0.4}, "end_over_start_eV": {"r²SCAN": -0.39, "PBEsol": -0.35, "RPBE": -0.29}, "substitution_energy_eV": {"r²SCAN": -0.94, "PBEsol": -1.0, "RPBE": -0.76}, "binding_to_the_vacancy_eV": {"r²SCAN": -0.12, "PBEsol": -0.02, "RPBE": -0.02}, "activation_over_the_host's_own_atom_eV": {"r²SCAN": 0.44, "PBEsol": 0.32, "RPBE": 0.24}, "barrier_of_the_host's_own_atom_eV": {"r²SCAN": 0.15, "PBEsol": 0.15, "RPBE": 0.18}, "vacancy's_formation_energy_with_no_guest_eV": {"r²SCAN": 2.95, "PBEsol": 3.17, "RPBE": 2.8}, "log10_of_the_hop's_rate_per_s": {"100 °C": {"r²SCAN": 6.5, "PBEsol": 6.8, "RPBE": 7.5, "spread": 1.0}, "400 °C": {"r²SCAN": 9.6, "PBEsol": 9.8, "RPBE": 10.2, "spread": 0.6}}, "in_r²SCAN": {"with_no_vacancy": {"distance_from_the_site_Å": 0.4, "neighbours": {"Ni": {"count": 4, "shortest_Å": 2.36, "mean_Å": 2.42}, "Zr": {"count": 6, "shortest_Å": 2.95, "mean_Å": 3.05}}, "charge_e": -0.49, "volume_Å³": 18.4, "moment_μB": 0.0}, "at_the_start": {"neighbours": {"Ni": {"count": 4, "shortest_Å": 2.37, "mean_Å": 2.43}, "Zr": {"count": 4, "shortest_Å": 2.85, "mean_Å": 2.98}}, "charge_e": -0.36, "volume_Å³": 19.8, "moment_μB": 0.0, "atoms_near": "Ni 2.00 0.42 1.19; Ni 0.95 2.18 -0.41; Ni -2.43 0.06 0.05; Ni 0.77 -1.87 -1.50; Zr -1.73 -1.95 -1.15; Zr 2.44 0.22 -1.61; Zr -1.66 2.51 -0.09; Zr 2.18 -2.10 0.75; Ni -0.19 -3.12 0.77; Zr -1.93 -1.82 2.01; Zr 0.84 2.72 2.11; Zr 0.69 -0.21 3.48"}, "at_the_top": {"neighbours": {"Ni": {"count": 3, "shortest_Å": 2.43, "mean_Å": 2.53}, "Zr": {"count": 5, "shortest_Å": 2.92, "mean_Å": 3.02}}, "charge_e": -0.58, "volume_Å³": 22.0, "moment_μB": 0.0, "atoms_near": "Ni 1.36 1.52 1.31; Ni 1.15 -2.32 0.08; Ni -2.12 -0.50 1.41; Zr -1.28 1.95 1.75; Ni -0.78 1.41 -2.44; Zr 2.91 -0.35 0.10; Zr -1.30 -2.64 0.63; Zr -2.73 0.91 -1.00; Zr 0.64 3.10 -0.59; Ni 2.18 -1.34 -2.26; Zr 1.74 1.27 -2.74"}, "moving_most_across_the_top": "the guest", "at_the_end": {"neighbours": {"Ni": {"count": 4, "shortest_Å": 2.26, "mean_Å": 2.35}, "Zr": {"count": 5, "shortest_Å": 2.85, "mean_Å": 3.0}}, "charge_e": -0.41, "volume_Å³": 18.5, "moment_μB": 0.0}, "jump_Å": 3.67, "neighbours_left_behind": 7, "other_atoms_that_moved_over_1_Å": ["Zr 1.2", "Ni 1.1"], "band": [[0.0, 0.0], [0.7, 0.25], [1.9, 0.52], [2.3, 0.46], [2.7, 0.21], [3.3, -0.17], [3.7, -0.48], [3.7, -0.54]], "other_bands'_tops_eV": ["0.52"], "moved_with_spin": false, "rise_in_the_cell's_pressure_from_start_to_top_GPa": -0.08, "estimated_change_at_a_relaxed_volume_eV": {"barrier": -0.01}}, "notes_on_the_results": {"doubts": ["At the end, a host atom lies over 1 Å from its place in the hop of the host's own atom."]}}, {"hop": 3, "cell": 2, "between_sites_of": "Zr", "no_barrier": "Beside this guest, a host atom (Zr) moved into the vacancy, so the guest doesn't make this hop.", "no_binding": "The vacancy didn't stay open beside this guest.", "substitution_energy_eV": {"r²SCAN": -0.76, "PBEsol": -0.82, "RPBE": -0.61}, "barrier_of_the_host's_own_atom_eV": {"r²SCAN": 0.14, "PBEsol": 0.2, "RPBE": 0.16}, "vacancy's_formation_energy_with_no_guest_eV": {"r²SCAN": 1.67, "PBEsol": 1.68, "RPBE": 1.5}, "in_r²SCAN": {"with_no_vacancy": {"distance_from_the_site_Å": 0.5, "neighbours": {"Ni": {"count": 5, "shortest_Å": 2.33, "mean_Å": 2.44}, "Zr": {"count": 4, "shortest_Å": 2.76, "mean_Å": 2.85}}, "charge_e": -0.53, "volume_Å³": 17.1, "moment_μB": 0.0}, "at_the_start": {"neighbours": {"Ni": {"count": 5, "shortest_Å": 2.28, "mean_Å": 2.42}, "Zr": {"count": 4, "shortest_Å": 2.76, "mean_Å": 2.85}}, "charge_e": -0.59, "volume_Å³": 17.5, "moment_μB": 0.0, "atoms_near": "Ni 2.06 0.83 -0.52; Ni -0.02 2.02 -1.27; Ni 0.14 -1.85 1.56; Ni 1.35 0.34 2.02; Ni 0.49 -0.14 -2.50; Zr 0.24 -2.43 -1.28; Zr -0.03 2.34 1.51; Zr -2.22 -0.15 -1.83; Zr -2.16 -0.68 1.96; Zr 2.68 -1.68 0.97; Ni -2.45 -2.36 -0.26"}}}, {"hop": 4, "cell": 3, "between_sites_of": "Ni", "barrier_eV": {"r²SCAN": 1.1, "PBEsol": 1.16, "RPBE": 1.04}, "end_over_start_eV": {"r²SCAN": 0.42, "PBEsol": 0.53, "RPBE": 0.49}, "substitution_energy_eV": {"r²SCAN": -0.62, "PBEsol": -0.67, "RPBE": -0.54}, "binding_to_the_vacancy_eV": {"r²SCAN": 0.24, "PBEsol": 0.23, "RPBE": 0.2}, "activation_over_the_host's_own_atom_eV": {"r²SCAN": 0.26, "PBEsol": 0.34, "RPBE": 0.27}, "barrier_of_the_host's_own_atom_eV": {"r²SCAN": 0.6, "PBEsol": 0.59, "RPBE": 0.57}, "vacancy's_formation_energy_with_no_guest_eV": {"r²SCAN": 1.24, "PBEsol": 1.26, "RPBE": 1.25}, "log10_of_the_hop's_rate_per_s": {"100 °C": {"r²SCAN": -1.9, "PBEsol": -2.8, "RPBE": -1.2, "spread": 1.6}, "400 °C": {"r²SCAN": 4.9, "PBEsol": 4.5, "RPBE": 5.3, "spread": 0.8}}, "in_r²SCAN": {"with_no_vacancy": {"distance_from_the_site_Å": 0.2, "neighbours": {"Ni": {"count": 1, "shortest_Å": 2.6, "mean_Å": 2.6}, "Zr": {"count": 8, "shortest_Å": 2.66, "mean_Å": 2.78}}, "charge_e": -1.85, "volume_Å³": 22.5, "moment_μB": 0.0}, "at_the_start": {"neighbours": {"Ni": {"count": 1, "shortest_Å": 2.56, "mean_Å": 2.56}, "Zr": {"count": 8, "shortest_Å": 2.69, "mean_Å": 2.78}}, "charge_e": -1.93, "volume_Å³": 23.4, "moment_μB": 0.0, "atoms_near": "Ni 0.66 2.24 1.06; Zr -2.44 -0.95 -0.61; Zr 2.29 0.96 -1.08; Zr -1.70 1.32 1.67; Zr 0.97 -2.51 -0.53; Zr -0.84 2.13 -1.53; Zr 1.86 0.14 2.03; Zr -0.92 -1.91 1.96; Zr 0.22 -0.56 -2.92"}, "at_the_top": {"neighbours": {"Zr": {"count": 7, "shortest_Å": 2.64, "mean_Å": 2.76}}, "charge_e": -1.82, "volume_Å³": 25.1, "moment_μB": 0.0, "atoms_near": "Zr -1.00 -0.93 -2.26; Zr 0.64 2.34 1.08; Zr 0.39 -0.70 2.56; Zr -2.54 -0.64 0.62; Zr 2.39 -0.02 -1.34; Zr -0.49 -2.88 0.30; Zr 0.16 2.19 -1.99; Ni 2.79 0.85 2.01"}, "moving_most_across_the_top": "the guest", "at_the_end": {"neighbours": {"Ni": {"count": 2, "shortest_Å": 2.4, "mean_Å": 2.51}, "Zr": {"count": 7, "shortest_Å": 2.68, "mean_Å": 2.75}}, "charge_e": -1.57, "volume_Å³": 21.1, "moment_μB": 0.0}, "jump_Å": 3.4, "neighbours_left_behind": 6, "other_atoms_that_moved_over_1_Å": [], "band": [[0.0, 0.0], [0.1, 0.17], [0.7, 0.61], [1.5, 0.87], [2.0, 0.84], [2.5, 1.05], [3.0, 0.82], [3.3, 0.66], [3.4, 0.54], [3.4, 0.45]], "moved_with_spin": false, "rise_in_the_cell's_pressure_from_start_to_top_GPa": 0.45, "estimated_change_at_a_relaxed_volume_eV": {"barrier": 0.0}}}], "run_times": ["r²SCAN relaxations and elastic bands in our DFT code, for a hop into a vacancy, 3 runs (99 atoms): 35 to 52 s each on one H200.", "searches for lower electronic states, and single points in r²SCAN, PBEsol and RPBE, in our DFT code, 7 runs (99 to 100 atoms): 38 to 144 s each on one H200.", "a search for paths on the learned potential PET-MAD-S 1.6, 4 runs (99 atoms): 786 to 904 s each on 4 vCPUs (AMD EPYC).", "r²SCAN relaxations and elastic bands in our DFT code, for a hop into a vacancy, 5 runs (99 atoms): 28 to 77 s each on one H100.", "searches for lower electronic states, and single points in r²SCAN, PBEsol and RPBE, in our DFT code, 8 runs (99 to 100 atoms): 43 to 135 s each on one H100.", "r²SCAN relaxations in our DFT code, of a guest on the host's site, 4 runs (100 atoms): 219 to 398 s each on 8 vCPUs (AMD EPYC 9755, Intel Xeon).", "r²SCAN relaxation of an element's crystal in our DFT code, 3 runs (1 to 2 atoms): 6 to 12 s each on 8 vCPUs (AMD EPYC).", "PBEsol relaxation of an element's crystal in our DFT code, 3 runs (1 to 2 atoms): 5 to 8 s each on 8 vCPUs (AMD EPYC).", "RPBE relaxation of an element's crystal in our DFT code, 3 runs (1 to 2 atoms): 6 to 9 s each on 8 vCPUs (AMD EPYC)."]}